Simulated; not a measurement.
{"title": "SiH₂ leaving (*Si)SiH₃, on Si(110), with one H on each top Si atom (after 2 H₂)", "sort": "elimination of a divalent product", "process": "chemical etching, by neutral molecules or atoms in a vacuum, with no ions, light or solvent", "equation": "(*Si)SiH₃ → *SiH + SiH₂(g)", "notation": "A star marks an atom that is bound to the rest of the solid, a dot a dangling bond, and (g) one molecule or atom in the gas.", "surface": "Si(110), with one H on each top Si atom. The surface had already been through (*Si)(*SiH)₂SiH + H₂(g) → (*Si)(*SiH)SiH₂ + *SiH₂. Then came (*Si)(*SiH)SiH₂ + H₂(g) → (*Si)SiH₃ + *SiH₂. Each earlier step gave the lowest such product that a search found, whatever its barrier.", "series": [{"series": "A surface atom hands back one end group and leaves with two (the atom's end groups: H₃; the atom's bonds to the solid: 1; the earlier steps: 2 × H₂; the group that moves: H)", "what_changes": "the surface and its site", "here": "Si(110), with one H on each top Si atom; site 1; (*Si)SiH₃"}], "method": {"slab": "The slab was cut from the bulk crystal, with 5 atomic layers and an H-capped back. The lowest layer and its H are held. For this record DFT relaxed all but the 24 held atoms of the slab's 88 (Si₆₀H₂₈), in a periodic cell of 11.53 by 10.87 Å at 90° (1.25 nm²) that is 22.5 Å high. The cell's sides and the held atoms' places were set beforehand, with our DFT code, another plane-wave PAW code.", "dft": "Plane-wave PAW DFT in VASP 6.6.1, with a cutoff of 500 eV, a 2×2 mesh of k-points shifted from Γ by 0.5 and 0.5 of a step, Gaussian smearing of 0.01 eV and a dipole correction. Each gas is one molecule in a box, at the same cutoff. The PAW datasets are VASP's H_GW and Si, whose projectors are applied in real space on slabs. Structures were converged on r²SCAN+rVV10's own forces, to 0.03 eV/Å unless a doubt says otherwise, by our optimiser, in which a learned potential only chooses the next point. Each energy is then a single point from a fresh start, with its total moment held at a whole number. Where a closed shell on a slab had orbitals that polarise easily, or a narrow gap, a start with opposed moments was tried too, and a triplet if that won, if the gap was narrow or, in r²SCAN+rVV10, if one atom had filled and empty levels close together. A molecule with a small gap was tried at other total moments. Other methods began from r²SCAN+rVV10's moments, and on a slab kept an open shell's total. The lowest state is given, and that search can miss a lower one. The values in HSE06-D3(BJ), rev-vdW-DF2 and RPBE are such single points on r²SCAN+rVV10's structures, and not those methods' own minima or saddles. RPBE has no dispersion term, so can put a state that dispersion binds, as it does a large adsorbed molecule, far too high. Short launches in RPBE start each run, seed its spins, and print the charges of r²SCAN+rVV10's orbitals, which they then hold still. Their energies and forces, of which VASP can warn, aren't used. HSE06's exact exchange is on VASP's coarser grid (PRECFOCK = Fast), which by an estimate puts about 1% of such cases off by 0.02 to 0.05 eV, or over 10% of a small value.", "search": "Paths were searched with the potential PET-MAD (PET-MAD-S 1.6, learned from r²SCAN without spin), with D3(BJ) added. From 3 choices of reacting atoms it relaxed 240 poses with the bonds half made, tried to climb from 14 of them to saddles, and drove the bonds from 78 other starts, and found 0 paths. A path, or another reaction altogether, may exist. Beside those counts, a second search from 26 new starts, with another learned potential, offered DFT no further path. The lowest product was also sought by a second search, from new starts.", "zero_point_terms": "They are harmonic, from the vibrations of 8 atoms at and around the reacting bonds, with all the others held. DFT's are from central differences of 0.03 Å, which soften the turning of an X–H, so that a free H₂'s or HF's reads up to about 200i cm⁻¹. "}, "known_errors": ["Against seven measured activation energies of eliminations from silanes, halodisilanes and germanes in the gas, r²SCAN+rVV10 with zero-point terms was off by 0.18 eV on average (8%), and missed our mark on the changes between like reactions (0.28 eV off, or about 100% of their mean size). On those molecules ωB97M-V (7%) and CCSD(T) (5%) met our marks. Taking SiF₂, SiCl₂, GeCl₂ or GeBr₂ out of a whole dimer on a perfect (100) terrace needed about twice the energy that their measured desorption temperatures imply (2.1 eV or 93% more, for an assumed prefactor of 10¹⁴ per second), which missed our mark, so a real face probably loses them by another route. These checks, and any counts of repeated searches, are from calculations in our DFT code, another code. The quickest 26 of 28 steps that were searched afresh in both codes had the same sort of outcome, though in one a search found only a part of the path. Their r²SCAN+rVV10 barriers and other energies differed by a mean 0.018 eV (under 2%), and by at most 0.05 eV but for two reaction energies (0.13 and 0.28 eV), whose searches probably found different products. The other 2 weren't compared.", "In a random 44 steps with a whole barrier, a harder search from another seed moved that by a mean 0.04 eV (3%), and lowered no highest saddle by over 0.05 eV, but in two it found only a barrier 0.3 or 0.5 eV (5 or 48%) higher. Of eight with a partial or stray path, it lowered one by 1.05 eV (75% of those barriers' mean). Of 11 with no barrier, it gave a saddle in one. ", "Energies are electronic ones, extrapolated to no smearing, with no zero-point, thermal or entropy terms and no spin–orbit coupling. They hold for this slab and coverage, and the slab's size wasn't varied for this case.", "A surface that earlier steps prepared may not be in its lowest form. ", "The earlier steps leave the group in a pit, where its neighbours' new atoms can press on it, and its leaving relieves that strain. "], "reacting_bonds": {"mechanism_searched": "The reacting Si atom hands H to the Si atom below it, and leaves.", "where_the_product's_search_began": "directly", "bonds_to_form": ["Si46–H85"], "bonds_to_break": ["Si49–H85", "Si49–Si46"]}, "outcome": "No path for this step was found, so the barrier is unknown. The search ended thus: “The search with the potential found no path.” The product is the lowest that a separate search with the potential found, relaxed by DFT.", "values": [{"quantity": "barrier", "definition": "No path was found.", "eV": null}, {"quantity": "reaction energy", "definition": "The energy of the products apart less that of the surface before the step. It's negative where the step releases energy. The surface after is the lowest of 2 relaxed forms.", "eV": {"r²SCAN+rVV10": 2.13, "HSE06-D3(BJ)": 2.27, "rev-vdW-DF2": 1.9, "RPBE": 1.14}, "agreement": "The slab's 3 methods with dispersion agree on the sign, and span 0.37 eV, or 17% of r²SCAN+rVV10's value. RPBE, without dispersion, has the same sign as r²SCAN+rVV10.", "zero_point_term_to_add_eV": {"r²SCAN+rVV10": -0.19}}], "states": {"about": "All of these are r²SCAN+rVV10's, unless a key names another method. An atom's number is its place in the cell, and a bonded neighbour is any atom within about 1.3 times the sum of the covalent radii, which at a saddle can be a mere contact. Energies count from the surface before the step, with any arriving gas far away. Stiff vibrations are the harmonic ones above 1300 cm⁻¹, of the atoms around the reacting bonds alone. A slab's gap and edges are those of the whole thin slab at its k-points, surface states and underside included, so they aren't the material's own. Those points omit Γ, so they can overstate even the slab's gap, and serve only to compare states. Where a molecule has no bound empty level, its LUMO is a state of its box. The dipole is the whole cell's, and is positive where its positive end is on top. Bader's charges are left out where their basins were doubtful, and on a slab with covalent bonds between like atoms, where their signs can mislead. Hirshfeld's are on another scale, and are usually several times smaller. ", "in_order": [{"state": "the surface before the step", "is": "a minimum", "energy_eV": 0.0, "lengths_Å": {"Si46–H85": 3.36, "Si49–H85": 1.48, "Si49–Si46": 2.35}, "stiff_vibrations_per_cm": [2232, 2241, 2263], "bonded_neighbours_Å": {"Si46": "Si49 2.35, Si37 2.36, Si39 2.36, Si28 2.39", "Si49": "H87 1.48, H85 1.48, H73 1.48, Si46 2.35", "H85": "Si49 1.48"}, "hirshfeld_charges_e": {"Si46": 0.01, "Si49": 0.19, "H85": -0.07}, "gap_eV": {"r²SCAN+rVV10": 2.11, "HSE06-D3(BJ)": 2.54}, "band_edges_from_the_vacuum_eV": {"r²SCAN+rVV10": {"highest_filled": -5.33, "lowest_empty": -3.22}, "HSE06-D3(BJ)": {"highest_filled": -5.57, "lowest_empty": -3.03}}, "dipole_e_Å": -0.02}, {"state": "the surface after the step", "is": "a minimum", "lengths_Å": {"Si46–H85": 1.49}, "stiff_vibrations_per_cm": [2181], "bonded_neighbours_Å": {"Si46": "H85 1.49, Si39 2.34, Si37 2.34, Si28 2.35", "H85": "Si46 1.49"}, "hirshfeld_charges_e": {"Si46": 0.06, "H85": -0.07}, "gap_eV": {"r²SCAN+rVV10": 2.12, "HSE06-D3(BJ)": 2.55}, "band_edges_from_the_vacuum_eV": {"r²SCAN+rVV10": {"highest_filled": -5.35, "lowest_empty": -3.23}, "HSE06-D3(BJ)": {"highest_filled": -5.59, "lowest_empty": -3.03}}, "dipole_e_Å": -0.02}, {"state": "the leaving gas", "is": "a molecule of SiH₂", "stiff_vibrations_per_cm": [2037, 2040], "bonded_neighbours_Å": {"Si49": "H87 1.52, H73 1.52"}, "hirshfeld_charges_e": {"Si49": 0.22}, "homo_lumo_gap_eV": {"r²SCAN+rVV10": 2.24, "HSE06-D3(BJ)": 3.02}}]}, "structures": {"about": "Positions in Å of the reacting groups and the atoms that hold them, with the vacuum along +z. The minima and saddles are r²SCAN+rVV10's. The slab is periodic in its plane, so two bonded atoms may be printed a cell apart.", "the surface before the step": "Si28 5.76 4.08 11.14; Si37 3.83 1.29 12.96; Si39 7.70 1.30 12.96; Si46 5.76 2.64 13.04; Si49 5.64 2.83 15.38; H73 5.86 1.39 15.68; H85 6.69 3.54 16.13; H87 4.30 3.12 15.93", "the surface after the step": "Si28 5.77 4.08 11.04; Si37 3.84 1.34 12.95; Si39 7.69 1.34 12.95; Si46 5.77 2.67 12.92; H85 5.77 3.51 14.15"}, "run_times": ["search for the lowest product with the learned potential PET-MAD and D3(BJ), 3 runs (86 to 88 atoms): 167 to 257 s each on 16 vCPUs (AMD EPYC).", "r²SCAN+rVV10 relaxation in VASP, with the learned potential PET-MAD choosing the steps, 2 runs (84 to 86 atoms): 442 to 458 s each on 16 vCPUs (AMD EPYC, Intel Xeon).", "r²SCAN+rVV10 single point in VASP, after a rough start in RPBE, 9 runs (84 to 88 atoms): 177 to 318 s each on 32 vCPUs (AMD EPYC, Intel Xeon).", "r²SCAN+rVV10 relaxation of a molecule in VASP, with the learned potential PET-MAD choosing the steps, 2 runs (2 to 3 atoms): 62 to 75 s each on 8 vCPUs (AMD EPYC).", "r²SCAN+rVV10 single point of a molecule in VASP, after a rough start in RPBE, 2 runs (2 to 3 atoms): 89 to 152 s each on 8 vCPUs (AMD EPYC, Intel Xeon).", "r²SCAN+rVV10 relaxation in VASP, with the learned potential PET-MAD choosing the steps, 7 runs (85 to 88 atoms): 194 to 1,521 s each on 32 vCPUs (AMD EPYC, Intel Xeon).", "relaxations with the learned potential PET-MAD and D3(BJ) (88 atoms): 116 s on 8 vCPUs (AMD EPYC).", "search for the step's paths with the learned potential PET-MAD and D3(BJ), 2 runs (88 atoms): 6,059 to 6,234 s each on 16 vCPUs (AMD EPYC, Intel Xeon).", "starts for a second search with the learned potential PET-MAD and D3(BJ), 2 runs (88 atoms): 164 to 258 s each on 8 vCPUs (AMD EPYC, Intel Xeon).", "searches for saddles and their ends with a learned potential, and not DFT, 2 runs (88 atoms): 88 to 120 s each on one shared H100.", "first guesses at the step's saddles with the learned potential PET-MAD and D3(BJ) (88 atoms): 371 s on 16 vCPUs (AMD EPYC).", "relaxations with a learned potential, and not DFT (85 atoms): 10 s on one shared H100.", "checks of the proposed structures with the learned potential PET-MAD and D3(BJ) (88 atoms): 17 s on 8 vCPUs (Intel Xeon).", "rev-vdW-DF2 single point of a molecule in VASP, after a rough start in RPBE (3 atoms): 97 s on 8 vCPUs (AMD EPYC).", "RPBE single point of a molecule in VASP, after a rough start in RPBE (3 atoms): 52 s on 8 vCPUs (AMD EPYC).", "HSE06-D3(BJ) single point of a molecule in VASP, after a rough start in RPBE (3 atoms): 83 s on 8 vCPUs (AMD EPYC).", "rev-vdW-DF2 single point in VASP, after a rough start in RPBE, 2 runs (85 to 88 atoms): 225 to 229 s each on 16 vCPUs (AMD EPYC, Intel Xeon).", "RPBE single point in VASP, after a rough start in RPBE, 2 runs (85 to 88 atoms): 185 to 237 s each on 16 vCPUs (AMD EPYC, Intel Xeon).", "HSE06-D3(BJ) single point in VASP, after a rough start in RPBE, 2 runs (85 to 88 atoms): 798 to 1,141 s each on 32 vCPUs (AMD EPYC, Intel Xeon).", "r²SCAN+rVV10 force constants by finite differences in VASP, 2 runs (85 to 88 atoms): 1,986 to 2,361 s each on 32 vCPUs (AMD EPYC).", "r²SCAN+rVV10 force constants by finite differences in VASP (3 atoms): 372 s on 8 vCPUs (AMD EPYC)."]}